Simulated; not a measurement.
{"series": "Sb on Ge in SiGe", "what_changes": "the dopant's concentration, and with it the shape of its ordered array", "about": "These values are gathered from the members' own records, and the series may have further members that aren't given here. A pair of members is compared in the methods that have both. The methods disagree on it if two put it in opposite orders, each by more than any stated margin, and it's otherwise too close to tell if one is within that margin. Signs are counted likewise. A percentage is null where the mean size is within the margin. Agreement between methods doesn't show that they're right.", "quantities": [{"quantity": "free electrons for each dopant, with holes negative", "methods_and_checks": ["Plane-wave PAW calculations in VASP 6.6.1 (our patched build) of ordered supercells with the undoped lattice, on r²SCAN's structures (with rVV10 in a layered host), with no spin–orbit coupling. Our own script unfolds their bands onto the host's."], "members": [{"member": "0.926% of the Ge sites (2.2×10²⁰ cm⁻³)", "r²SCAN": 1.0, "TASK": 1.0, "LAK": 1.0}, {"member": "1.56% of the Ge sites (3.7×10²⁰ cm⁻³)", "HSE06": 1.0, "r²SCAN": 1.0, "TASK": 1.0, "LAK": 1.0}, {"member": "3.12% of the Ge sites (7.3×10²⁰ cm⁻³)", "HSE06": 1.0, "r²SCAN": 1.0, "TASK": 1.0, "LAK": 1.0}, {"member": "3.7% of the Ge sites (8.7×10²⁰ cm⁻³)", "HSE06": 1.0, "r²SCAN": 1.0, "TASK": 1.0, "LAK": 1.0}, {"member": "6.25% of the Ge sites (1.5×10²¹ cm⁻³)", "HSE06": 1.0, "r²SCAN": 1.0, "TASK": 1.0, "LAK": 1.0}], "agreement": {"margin": 0.15, "all methods": {"on_each_member's_sign": {"agree": 5, "disagree": 0}, "on_each_pair's_order": {"agree": 0, "disagree": 0, "too_close_to_tell": 10}}, "TASK against r²SCAN": {"on_each_member's_sign": {"agree": 5, "disagree": 0}, "on_each_pair's_order": {"agree": 0, "disagree": 0, "too_close_to_tell": 10}, "mean_difference": 0.0, "mean_absolute_difference_as_percent_of_the_mean_size": 0.0, "mean_absolute_difference_in_changes_between_members_as_percent_of_their_mean_size": null}, "LAK against r²SCAN": {"on_each_member's_sign": {"agree": 5, "disagree": 0}, "on_each_pair's_order": {"agree": 0, "disagree": 0, "too_close_to_tell": 10}, "mean_difference": 0.0, "mean_absolute_difference_as_percent_of_the_mean_size": 0.0, "mean_absolute_difference_in_changes_between_members_as_percent_of_their_mean_size": null}, "HSE06 against r²SCAN": {"on_each_member's_sign": {"agree": 4, "disagree": 0}, "on_each_pair's_order": {"agree": 0, "disagree": 0, "too_close_to_tell": 6}, "mean_difference": 0.0, "mean_absolute_difference_as_percent_of_the_mean_size": 0.0, "mean_absolute_difference_in_changes_between_members_as_percent_of_their_mean_size": null}}}, {"quantity": "the change in the gap between the host's band edges, at the undoped lattice, in eV", "methods_and_checks": ["Plane-wave PAW calculations in VASP 6.6.1 (our patched build) of ordered supercells with the undoped lattice, on r²SCAN's structures (with rVV10 in a layered host), with no spin–orbit coupling. Our own script unfolds their bands onto the host's. None of these functionals has the carriers' dynamical screening, which narrows a real doped crystal's gap, and only the hybrid has part of their exchange. The gap's narrowing by carriers missed our check: for Si in β-Ga₂O₃ and Zn in GaAs, HSE06 gave only about 12% of that inferred from measurements, and the meta-GGAs about 5%. For 11 isovalent dopants in tetrahedral hosts and In₂O₃, HSE06's change of gap, with the lattice free, always had the measured sign, and a median error of 0.02 eV, or 18% (15 to 34% in the meta-GGAs). It missed our check on the differences between one host's dopants. The array's shape matters. For 147 dopants in two shapes of cell, scaled to one concentration, r²SCAN's change of gap differed by a median of 0.012 eV (28% of it), and for one in ten by over 0.04 eV, or more than its own size. The edges are the host's own, at Γ and at 0.83 of the way from Γ to X, and each is the mean of any states that the dopant splits, at one k-point of the cell. Its own states, a split-off one or another valley may lie further into the gap."], "members": [{"member": "0.926% of the Ge sites (2.2×10²⁰ cm⁻³)", "r²SCAN": -0.009, "TASK": -0.016, "LAK": -0.01}, {"member": "1.56% of the Ge sites (3.7×10²⁰ cm⁻³)", "HSE06": -0.021, "r²SCAN": -0.011, "TASK": -0.021, "LAK": -0.012}, {"member": "3.12% of the Ge sites (7.3×10²⁰ cm⁻³)", "HSE06": -0.03, "r²SCAN": -0.013, "TASK": -0.032, "LAK": -0.014}, {"member": "3.7% of the Ge sites (8.7×10²⁰ cm⁻³)", "HSE06": -0.039, "r²SCAN": -0.015, "TASK": -0.036, "LAK": -0.015}, {"member": "6.25% of the Ge sites (1.5×10²¹ cm⁻³)", "HSE06": -0.059, "r²SCAN": -0.021, "TASK": -0.057, "LAK": -0.022}], "agreement": {"margin": 0.01, "all methods": {"on_each_member's_sign": {"agree": 4, "disagree": 0, "too_close_to_tell": 1}, "on_each_pair's_order": {"agree": 1, "disagree": 0, "too_close_to_tell": 9}}, "TASK against r²SCAN": {"on_each_member's_sign": {"agree": 4, "disagree": 0, "too_close_to_tell": 1}, "on_each_pair's_order": {"agree": 1, "disagree": 0, "too_close_to_tell": 9}, "mean_difference": -0.0186, "mean_absolute_difference_as_percent_of_the_mean_size": 134.8, "mean_absolute_difference_in_changes_between_members_as_percent_of_their_mean_size": null}, "LAK against r²SCAN": {"on_each_member's_sign": {"agree": 4, "disagree": 0, "too_close_to_tell": 1}, "on_each_pair's_order": {"agree": 1, "disagree": 0, "too_close_to_tell": 9}, "mean_difference": -0.0008, "mean_absolute_difference_as_percent_of_the_mean_size": 5.8, "mean_absolute_difference_in_changes_between_members_as_percent_of_their_mean_size": null}, "HSE06 against r²SCAN": {"on_each_member's_sign": {"agree": 4, "disagree": 0}, "on_each_pair's_order": {"agree": 0, "disagree": 0, "too_close_to_tell": 6}, "mean_difference": -0.0222, "mean_absolute_difference_as_percent_of_the_mean_size": 148.3, "mean_absolute_difference_in_changes_between_members_as_percent_of_their_mean_size": null}}}, {"quantity": "the change in the gap once the lattice is free, in eV", "methods_and_checks": ["Plane-wave PAW calculations in VASP 6.6.1 (our patched build) of ordered supercells with the undoped lattice, on r²SCAN's structures (with rVV10 in a layered host), with no spin–orbit coupling. Our own script unfolds their bands onto the host's. None of these functionals has the carriers' dynamical screening, which narrows a real doped crystal's gap, and only the hybrid has part of their exchange. The gap's narrowing by carriers missed our check: for Si in β-Ga₂O₃ and Zn in GaAs, HSE06 gave only about 12% of that inferred from measurements, and the meta-GGAs about 5%. For 11 isovalent dopants in tetrahedral hosts and In₂O₃, HSE06's change of gap, with the lattice free, always had the measured sign, and a median error of 0.02 eV, or 18% (15 to 34% in the meta-GGAs). It missed our check on the differences between one host's dopants. The array's shape matters. For 147 dopants in two shapes of cell, scaled to one concentration, r²SCAN's change of gap differed by a median of 0.012 eV (28% of it), and for one in ten by over 0.04 eV, or more than its own size. The edges are the host's own, at Γ and at 0.83 of the way from Γ to X, and each is the mean of any states that the dopant splits, at one k-point of the cell. Its own states, a split-off one or another valley may lie further into the gap. To that is added the undoped host's change of gap, in r²SCAN, under the strain that would free the doped cell."], "members": [{"member": "0.926% of the Ge sites (2.2×10²⁰ cm⁻³)", "r²SCAN": -0.006, "TASK": -0.013, "LAK": -0.007}, {"member": "1.56% of the Ge sites (3.7×10²⁰ cm⁻³)", "HSE06": -0.017, "r²SCAN": -0.006, "TASK": -0.017, "LAK": -0.007}, {"member": "3.12% of the Ge sites (7.3×10²⁰ cm⁻³)", "HSE06": -0.02, "r²SCAN": -0.004, "TASK": -0.022, "LAK": -0.004}, {"member": "3.7% of the Ge sites (8.7×10²⁰ cm⁻³)", "HSE06": -0.028, "r²SCAN": -0.003, "TASK": -0.024, "LAK": -0.004}, {"member": "6.25% of the Ge sites (1.5×10²¹ cm⁻³)", "HSE06": -0.04, "r²SCAN": -0.002, "TASK": -0.037, "LAK": -0.003}], "agreement": {"margin": 0.01, "all methods": {"on_each_member's_sign": {"agree": 0, "disagree": 0, "too_close_to_tell": 5}, "on_each_pair's_order": {"agree": 0, "disagree": 0, "too_close_to_tell": 10}}, "TASK against r²SCAN": {"on_each_member's_sign": {"agree": 0, "disagree": 0, "too_close_to_tell": 5}, "on_each_pair's_order": {"agree": 0, "disagree": 0, "too_close_to_tell": 10}, "mean_difference": -0.0184, "mean_absolute_difference_as_percent_of_the_mean_size": null, "mean_absolute_difference_in_changes_between_members_as_percent_of_their_mean_size": null}, "LAK against r²SCAN": {"on_each_member's_sign": {"agree": 0, "disagree": 0, "too_close_to_tell": 5}, "on_each_pair's_order": {"agree": 0, "disagree": 0, "too_close_to_tell": 10}, "mean_difference": -0.0008, "mean_absolute_difference_as_percent_of_the_mean_size": null, "mean_absolute_difference_in_changes_between_members_as_percent_of_their_mean_size": null}, "HSE06 against r²SCAN": {"on_each_member's_sign": {"agree": 0, "disagree": 0, "too_close_to_tell": 4}, "on_each_pair's_order": {"agree": 0, "disagree": 0, "too_close_to_tell": 6}, "mean_difference": -0.0225, "mean_absolute_difference_as_percent_of_the_mean_size": null, "mean_absolute_difference_in_changes_between_members_as_percent_of_their_mean_size": null}}}, {"quantity": "the Fermi level's depth into the conduction band, in eV", "methods_and_checks": ["Plane-wave PAW calculations in VASP 6.6.1 (our patched build) of ordered supercells with the undoped lattice, on r²SCAN's structures (with rVV10 in a layered host), with no spin–orbit coupling. Our own script unfolds their bands onto the host's. The rise of the absorption edge, or of the Fermi level over the valence edge, missed our check: for 10 donors in oxides and GaN, HSE06's was always above the measured one, by a median of 0.24 eV, or 82%, and the meta-GGAs' by 0.23 to 0.29 eV. It had the right order in 39 of the 41 pairs of one lab's samples that differ by over 0.05 eV. Between two shapes of cell, for 120 donors and acceptors in r²SCAN, the dopant's effect on the Fermi level differed by a median of 0.006 eV (2% of its depth), and for one in ten by over 0.04 eV (9%). Its effect on the mass differed by under 4% of the mass for nine in ten."], "members": [{"member": "0.926% of the Ge sites (2.2×10²⁰ cm⁻³)", "r²SCAN": 0.105, "TASK": 0.103, "LAK": 0.103}, {"member": "1.56% of the Ge sites (3.7×10²⁰ cm⁻³)", "HSE06": 0.152, "r²SCAN": 0.146, "TASK": 0.143, "LAK": 0.141}, {"member": "3.12% of the Ge sites (7.3×10²⁰ cm⁻³)", "HSE06": 0.237, "r²SCAN": 0.228, "TASK": 0.23, "LAK": 0.22}, {"member": "3.7% of the Ge sites (8.7×10²⁰ cm⁻³)", "HSE06": 0.27, "r²SCAN": 0.26, "TASK": 0.264, "LAK": 0.252}, {"member": "6.25% of the Ge sites (1.5×10²¹ cm⁻³)", "HSE06": 0.374, "r²SCAN": 0.358, "TASK": 0.374, "LAK": 0.345}], "agreement": {"margin": 0.03, "all methods": {"on_each_member's_sign": {"agree": 5, "disagree": 0}, "on_each_pair's_order": {"agree": 10, "disagree": 0}}, "TASK against r²SCAN": {"on_each_member's_sign": {"agree": 5, "disagree": 0}, "on_each_pair's_order": {"agree": 10, "disagree": 0}, "mean_difference": 0.0034, "mean_absolute_difference_as_percent_of_the_mean_size": 2.5, "mean_absolute_difference_in_changes_between_members_as_percent_of_their_mean_size": 7.1}, "LAK against r²SCAN": {"on_each_member's_sign": {"agree": 5, "disagree": 0}, "on_each_pair's_order": {"agree": 10, "disagree": 0}, "mean_difference": -0.0072, "mean_absolute_difference_as_percent_of_the_mean_size": 3.3, "mean_absolute_difference_in_changes_between_members_as_percent_of_their_mean_size": 4.0}, "HSE06 against r²SCAN": {"on_each_member's_sign": {"agree": 4, "disagree": 0}, "on_each_pair's_order": {"agree": 6, "disagree": 0}, "mean_difference": 0.0103, "mean_absolute_difference_as_percent_of_the_mean_size": 4.1, "mean_absolute_difference_in_changes_between_members_as_percent_of_their_mean_size": 4.6}}}, {"quantity": "the electrons' optical mass, in free electron masses", "methods_and_checks": ["Plane-wave PAW calculations in VASP 6.6.1 (our patched build) of ordered supercells with the undoped lattice, on r²SCAN's structures (with rVV10 in a layered host), with no spin–orbit coupling. Our own script unfolds their bands onto the host's. The masses missed our check against measured plasma energies: for 10 pairs of host and dopant, HSE06's median error was 32%, and the meta-GGAs' 19 to 34%. In HSE06, Mo in In₂O₃ got no mass, and counts as a miss. P in Ge was within 1%, Sn in In₂O₃ about 10% too light, C in GaAs 45% too heavy, and Nb in SrTiO₃ 65% too light. Two labs' masses for Al in ZnO themselves differ by a factor of 1.8. Between two shapes of cell, for 120 donors and acceptors in r²SCAN, the dopant's effect on the Fermi level differed by a median of 0.006 eV (2% of its depth), and for one in ten by over 0.04 eV (9%). Its effect on the mass differed by under 4% of the mass for nine in ten."], "members": [{"member": "0.926% of the Ge sites (2.2×10²⁰ cm⁻³)", "r²SCAN": 0.321, "TASK": 0.314, "LAK": 0.338}, {"member": "1.56% of the Ge sites (3.7×10²⁰ cm⁻³)", "HSE06": 0.321, "r²SCAN": 0.331, "TASK": 0.32, "LAK": 0.336}, {"member": "3.12% of the Ge sites (7.3×10²⁰ cm⁻³)", "HSE06": 0.354, "r²SCAN": 0.368, "TASK": 0.349, "LAK": 0.376}, {"member": "3.7% of the Ge sites (8.7×10²⁰ cm⁻³)", "HSE06": 0.362, "r²SCAN": 0.376, "TASK": 0.36, "LAK": 0.385}, {"member": "6.25% of the Ge sites (1.5×10²¹ cm⁻³)", "HSE06": 0.373, "r²SCAN": 0.391, "TASK": 0.378, "LAK": 0.404}], "agreement": {"margin": 0.03, "all methods": {"on_each_member's_sign": {"agree": 5, "disagree": 0}, "on_each_pair's_order": {"agree": 5, "disagree": 0, "too_close_to_tell": 5}}, "TASK against r²SCAN": {"on_each_member's_sign": {"agree": 5, "disagree": 0}, "on_each_pair's_order": {"agree": 5, "disagree": 0, "too_close_to_tell": 5}, "mean_difference": -0.0132, "mean_absolute_difference_as_percent_of_the_mean_size": 3.7, "mean_absolute_difference_in_changes_between_members_as_percent_of_their_mean_size": 15.7}, "LAK against r²SCAN": {"on_each_member's_sign": {"agree": 5, "disagree": 0}, "on_each_pair's_order": {"agree": 6, "disagree": 0, "too_close_to_tell": 4}, "mean_difference": 0.0104, "mean_absolute_difference_as_percent_of_the_mean_size": 2.9, "mean_absolute_difference_in_changes_between_members_as_percent_of_their_mean_size": 15.7}, "HSE06 against r²SCAN": {"on_each_member's_sign": {"agree": 4, "disagree": 0}, "on_each_pair's_order": {"agree": 3, "disagree": 0, "too_close_to_tell": 3}, "mean_difference": -0.014, "mean_absolute_difference_as_percent_of_the_mean_size": 3.8, "mean_absolute_difference_in_changes_between_members_as_percent_of_their_mean_size": 12.8}}}, {"quantity": "the electrons' optical mass over that of the undoped host's rigid bands with as many, less one, in %", "methods_and_checks": ["Plane-wave PAW calculations in VASP 6.6.1 (our patched build) of ordered supercells with the undoped lattice, on r²SCAN's structures (with rVV10 in a layered host), with no spin–orbit coupling. Our own script unfolds their bands onto the host's. Between two shapes of cell, for 120 donors and acceptors in r²SCAN, the dopant's effect on the Fermi level differed by a median of 0.006 eV (2% of its depth), and for one in ten by over 0.04 eV (9%). Its effect on the mass differed by under 4% of the mass for nine in ten."], "members": [{"member": "0.926% of the Ge sites (2.2×10²⁰ cm⁻³)", "r²SCAN": 3.0, "TASK": 4.0, "LAK": 7.0}, {"member": "1.56% of the Ge sites (3.7×10²⁰ cm⁻³)", "HSE06": 0.0, "r²SCAN": 0.0, "TASK": 0.0, "LAK": 0.0}, {"member": "3.12% of the Ge sites (7.3×10²⁰ cm⁻³)", "HSE06": -1.0, "r²SCAN": 0.0, "TASK": -1.0, "LAK": 0.0}, {"member": "3.7% of the Ge sites (8.7×10²⁰ cm⁻³)", "HSE06": -1.0, "r²SCAN": 0.0, "TASK": 0.0, "LAK": 1.0}, {"member": "6.25% of the Ge sites (1.5×10²¹ cm⁻³)", "HSE06": -2.0, "r²SCAN": 0.0, "TASK": -1.0, "LAK": 0.0}], "agreement": {"margin": 8.0, "all methods": {"on_each_member's_sign": {"agree": 0, "disagree": 0, "too_close_to_tell": 5}, "on_each_pair's_order": {"agree": 0, "disagree": 0, "too_close_to_tell": 10}}, "TASK against r²SCAN": {"on_each_member's_sign": {"agree": 0, "disagree": 0, "too_close_to_tell": 5}, "on_each_pair's_order": {"agree": 0, "disagree": 0, "too_close_to_tell": 10}, "mean_difference": -0.2, "mean_absolute_difference_as_percent_of_the_mean_size": null, "mean_absolute_difference_in_changes_between_members_as_percent_of_their_mean_size": null}, "LAK against r²SCAN": {"on_each_member's_sign": {"agree": 0, "disagree": 0, "too_close_to_tell": 5}, "on_each_pair's_order": {"agree": 0, "disagree": 0, "too_close_to_tell": 10}, "mean_difference": 1.0, "mean_absolute_difference_as_percent_of_the_mean_size": null, "mean_absolute_difference_in_changes_between_members_as_percent_of_their_mean_size": null}, "HSE06 against r²SCAN": {"on_each_member's_sign": {"agree": 0, "disagree": 0, "too_close_to_tell": 4}, "on_each_pair's_order": {"agree": 0, "disagree": 0, "too_close_to_tell": 6}, "mean_difference": -1.0, "mean_absolute_difference_as_percent_of_the_mean_size": null, "mean_absolute_difference_in_changes_between_members_as_percent_of_their_mean_size": null}}}, {"quantity": "the lattice's mean linear strain over the dopants' density, in Å³", "methods_and_checks": [{"for": ["0.926% of the Ge sites (2.2×10²⁰ cm⁻³)", "1.56% of the Ge sites (3.7×10²⁰ cm⁻³)", "3.12% of the Ge sites (7.3×10²⁰ cm⁻³)", "3.7% of the Ge sites (8.7×10²⁰ cm⁻³)"], "about": "r²SCAN in VASP 6.6.1 (our patched build): the stress of an ordered supercell, relaxed at the undoped lattice, over the host's stiffness. Against measured lattices, for 17 dopants in Si, Ge, diamond, GaAs, GaSb and two oxides, the median error in the strain over the dopants' density was 0.25 Å³, or 9%, with every sign right, which passed our check. In those oxides, Nb's in SrTiO₃ was 1% too large, and Sn's in In₂O₃ 37% too small. It has no layered host."}, {"for": ["6.25% of the Ge sites (1.5×10²¹ cm⁻³)"], "about": "r²SCAN in VASP 6.6.1 (our patched build): the stress of an ordered supercell, relaxed at the undoped lattice, over the host's stiffness. Against measured lattices, for 17 dopants in Si, Ge, diamond, GaAs, GaSb and two oxides, the median error in the strain over the dopants' density was 0.25 Å³, or 9%, with every sign right, which passed our check. In those oxides, Nb's in SrTiO₃ was 1% too large, and Sn's in In₂O₃ 37% too small. It has no layered host. "}], "members": [{"member": "0.926% of the Ge sites (2.2×10²⁰ cm⁻³)", "r²SCAN": 2.74}, {"member": "1.56% of the Ge sites (3.7×10²⁰ cm⁻³)", "r²SCAN": 2.79}, {"member": "3.12% of the Ge sites (7.3×10²⁰ cm⁻³)", "r²SCAN": 2.82}, {"member": "3.7% of the Ge sites (8.7×10²⁰ cm⁻³)", "r²SCAN": 2.83}, {"member": "6.25% of the Ge sites (1.5×10²¹ cm⁻³)", "r²SCAN": 2.85}]}]}